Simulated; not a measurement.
{"material": "amorphous Fe₆₁B₂₀P₁₉", "nominal_atomic_percent": {"B": 20.0, "Fe": 61.0, "P": 19.0}, "how_its_cells_were_made": "The learned potential PET-OMat-S 1.0 cooled 4 melts of about 100 atoms (starting temperature 2200 to 2300 K) at 59 to 62 K/ps, with its pressure corrected to DFT's, to 45% of their starting temperature, and then to 300 K in a few ps. VASP, in r²SCAN at one k-point, with collinear spin from a ferromagnetic start, then relaxed each glass's atoms and volume at 0 K. So fast a quench leaves more disorder than a real glass has, and the composition may really crystallise or unmix.", "cell": "Number 3 of 3. One cell's values scatter about the glass's.", "atoms_in_the_cell": {"B": 19, "Fe": 60, "P": 19}, "structure": {"method": "A learned potential's quench, relaxed in r²SCAN by VASP.", "cubic_cell_side_angstrom": 10.107, "positions_angstrom": {"B": [[9.32, 9.25, 9.17], [1.81, 3.04, 0.28], [7.61, 8.75, 4.97], [0.02, 2.04, 5.18], [3.35, 2.84, 9.65], [2.37, 9.33, 7.62], [0.49, 8.99, 4.76], [2.04, 9.42, 9.4], [8.76, 0.56, 0.03], [3.91, 1.56, 3.61], [7.89, 7.14, 4.27], [8.73, 1.69, 4.13], [9.87, 1.87, 6.93], [9.15, 9.25, 7.45], [5.54, 1.89, 4.43], [5.96, 1.17, 5.92], [8.46, 5.09, 3.23], [7.31, 7.14, 0.07], [3.46, 7.88, 2.13]], "Fe": [[7.26, 3.21, 3.75], [7.12, 0.56, 4.3], [5.74, 1.54, 7.97], [2.03, 5.13, 4.53], [8.55, 1.38, 2.04], [7.66, 5.27, 9.31], [9.21, 7.84, 5.94], [4.34, 9.73, 2.68], [4.02, 3.44, 7.84], [3.91, 1.75, 5.77], [3.09, 7.61, 8.52], [5.64, 1.74, 2.38], [8.99, 3.31, 8.18], [5.58, 3.16, 0.02], [0.39, 0.71, 3.64], [6.54, 0.58, 0.18], [2.52, 5.72, 7.03], [3.49, 4.96, 9.86], [10.01, 5.33, 1.87], [9.27, 0.19, 5.72], [5.89, 8.02, 3.84], [6.98, 9.64, 6.62], [4.19, 9.43, 9.64], [8.23, 8.85, 0.8], [0.69, 8.05, 8.01], [9.53, 6.95, 9.96], [0.68, 0.44, 8.21], [3.41, 3.08, 1.69], [6.73, 6.93, 6.09], [5.62, 7.05, 8.85], [4.45, 3.6, 3.86], [7.92, 2.36, 6.05], [10.02, 6.72, 3.85], [1.72, 8.78, 3.1], [2.05, 2.58, 4.26], [10.02, 2.2, 10.0], [1.44, 3.88, 8.67], [6.41, 5.59, 3.64], [3.21, 1.07, 8.22], [8.9, 8.94, 3.36], [5.83, 3.58, 5.91], [3.95, 5.66, 2.37], [0.45, 9.86, 0.92], [8.39, 5.25, 5.28], [1.72, 0.29, 5.89], [7.95, 7.83, 8.29], [5.94, 5.71, 0.79], [9.77, 3.58, 3.78], [2.3, 8.04, 5.85], [1.89, 7.6, 0.54], [0.84, 2.44, 1.99], [8.36, 0.93, 8.16], [9.37, 5.78, 7.66], [7.93, 6.77, 2.06], [2.32, 1.12, 0.34], [7.91, 3.97, 1.51], [4.47, 9.39, 6.99], [0.37, 3.79, 6.21], [5.77, 8.1, 1.37], [4.47, 6.09, 4.97]], "P": [[1.85, 4.45, 2.5], [2.86, 7.02, 3.81], [6.77, 9.86, 2.31], [7.67, 2.42, 9.84], [2.33, 0.76, 2.51], [9.75, 4.55, 9.91], [4.05, 7.06, 0.46], [0.08, 7.72, 1.86], [0.56, 6.05, 5.88], [1.47, 6.06, 9.03], [6.25, 9.27, 8.68], [7.46, 4.48, 7.14], [1.98, 2.41, 6.92], [5.63, 3.97, 2.08], [3.59, 4.19, 5.78], [3.74, 9.74, 4.9], [4.49, 1.29, 0.53], [5.57, 4.77, 8.6], [4.51, 7.11, 6.88]]}}, "density": {"method": "The volume that VASP's r²SCAN gave after the learned potential's quench.", "known_error": "Against 31 measured amorphous metals it was 3% high on average, and its root-mean-square error in a change was 9%.", "g_per_cm3": 6.67}}